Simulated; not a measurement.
{"formula": "Mg2CrV3O11", "space_group": "P-1", "property": "Bader charges", "method": {"name": "r²SCAN+U (U = 1 eV on Cr and 1 eV on V), with Bader's analysis of the density", "program": "our DFT code", "known_error": "In our tests on over 100 crystals, our DFT code's and VASP's mean charges of an element differed by 0.01 e in the median, and by about 0.3 e at most, in perchlorates, where our DFT code's match a calculation with all the electrons."}, "notes": ["Sites are numbered by element in the order of the structure's list, and are given only where an element's atoms differ by 0.05 e or more.", "A Bader charge is not an oxidation state: in a salt it's usually smaller, and in an alloy it also counts how the atoms share the space.", "Our own script averages the atoms' charges, and gives any maximum of the density on a bond between two like atoms of a non-metal or metalloid to those atoms.", "The remaining notes are on the crystal's structure and ground state.", "In our tests on oxides, the gap in r²SCAN with a U missed measured ones by 0.5 eV on average, and was about as often too wide as too narrow.", "r²SCAN+U can choose the wrong magnetic order, or give one to a crystal that really has none."], "values": {"mean_charges_e": {"Mg": 1.78, "Cr": 1.94, "V": 2.32, "O": -1.13}, "charges_of_unlike_sites_e": {"O1": -0.99, "O2": -1.19, "O3": -1.27, "O4": -0.99, "O5": -1.16, "O6": -1.19, "O7": -1.05, "O8": -1.18, "O9": -1.16, "O10": -1.21, "O11": -1.07}, "mean_basin_volumes_Å3": {"Mg": 5.0, "Cr": 7.7, "V": 7.1, "O": 15.1}}, "structure": {"cell": {"a": 6.404, "b": 6.803, "c": 10.067, "alpha": 97.47, "beta": 103.43, "gamma": 101.78}, "sites": [["Mg", "2i", 0.1835, 0.3803, 0.3394], ["Mg", "2i", 0.2302, 0.9924, 0.728], ["Cr", "2i", 0.3084, 0.3246, 0.9911], ["V", "2i", 0.2596, 0.8292, 0.0353], ["V", "2i", 0.3087, 0.9276, 0.3804], ["V", "2i", 0.3269, 0.5141, 0.7144], ["O", "2i", 0.0016, 0.2798, 0.9804], ["O", "2i", 0.1155, 0.0655, 0.3366], ["O", "2i", 0.1567, 0.6817, 0.7235], ["O", "2i", 0.197, 0.6827, 0.3461], ["O", "2i", 0.2572, 0.2982, 0.7873], ["O", "2i", 0.2805, 0.0287, 0.9441], ["O", "2i", 0.3074, 0.4338, 0.5496], ["O", "2i", 0.3724, 0.9867, 0.568], ["O", "2i", 0.3745, 0.6222, 0.9911], ["O", "2i", 0.3896, 0.3705, 0.2045], ["O", "2i", 0.3926, 0.9352, 0.2025]], "relaxed_in": "r²SCAN+U (U = 1 eV on Cr and 1 eV on V)", "starting_structure": "a calculated one from the Open Quantum Materials Database"}, "ground_state": {"method": "r²SCAN+U", "program": "our DFT code", "energy_above_hull_meV_per_atom": 3, "magnetic_order": "antiferromagnetic"}, "run_times": {"this_property": ["Our DFT code, r²SCAN+U single point with Bader charges (68 atoms, 60 k-points, spin-polarised): 8.0 min on 16 vCPUs (AMD EPYC)."]}}